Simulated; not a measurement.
{"formula": "SrNi3Ti4O12", "space_group": "Im-3", "property": "relaxed structure and formation energy", "method": {"name": "r²SCAN+U (U = 2.4 eV on Ni and 1.4 eV on Ti)", "program": "dft", "known_error": "On oxides and halides with a U in our tests, it missed measured formation enthalpies by 0.03 eV per atom and volumes by 1% on average. Its competing phases and elements may have used any of our builds. Put on one zero, their energies agreed within 0.13 meV per atom in nine of ten, but about one magnetic run in fifty ended in another state."}, "notes": ["A learned potential took the relaxation's first steps, and DFT finished it. No distortion of lower symmetry was looked for, except any that an order of spins or orbitals brings, so the crystal may be unstable against one.", "The hull is built from a list of measured and predicted phases of these elements, in the same method. Most of those were relaxed by a learned potential and then loosely by DFT, which in a few left the potential's cell as it was.", "The energies of the metals with a U, and of O₂, F₂ and Cl₂, each have a shift that is fitted to measured formation enthalpies.", "The formation energy is relative to fcc Sr (ferromagnetic in r²SCAN, unlike the real metal; the moments lower that metal by about 8 meV per Sr atom), Ni's fitted energy, Ti's fitted energy and O₂'s fitted energy.", "Our list of phases has no other structure of this formula, so none was compared.", "In our tests on oxides of divalent Mn or Ni, the gap in r²SCAN with a U was mostly too narrow, by up to 1.8 eV.", "r²SCAN+U can choose the wrong magnetic order, or give one to a crystal that really has none."], "caution": "Some of these results are doubtful; see the notes after them.", "structure": {"cell": {"a": 7.46}, "sites": [["Sr", "2a", 0, 0, 0], ["Ni", "6b", 0, 0.5, 0.5], ["Ti", "8c", 0.25, 0.25, 0.25], ["O", "24g", 0, 0.1855, 0.3038]], "relaxed_in": "r²SCAN+U (U = 2.4 eV on Ni and 1.4 eV on Ti)", "before_relaxation": {"source": "a calculated one from the Open Quantum Materials Database", "space_group": "Im-3", "cell": {"a": 7.445}, "sites": [["Sr", "2a", 0, 0, 0], ["Ni", "6b", 0, 0.5, 0.5], ["Ti", "8c", 0.25, 0.25, 0.25], ["O", "24g", 0, 0.1837, 0.3054]]}}, "values": {"formation_energy_eV_per_atom": -2.656, "energy_above_hull_meV_per_atom": 70, "band_gap_eV": 2.17, "gap_is_direct": true, "least_direct_gap_eV": 2.17, "density_g_per_cm3": 5.18, "volume_Å3_per_atom": 10.38, "magnetic_order": "ferromagnetic", "kind_of_order_is_decided_in_this_method": false, "net_moment_μB_per_formula_unit": 6.0, "dimensions_of_bonding": 3, "is_polar": false, "nearest_neighbours_Å": {"Ti–O": 1.97, "Ni–O": 2.01, "Sr–O": 2.66}, "neighbours": {"Sr": "12 O at 2.66 Å [SrO₁₂ icosahedron]", "Ni": "8 O (4 at 2.01 and 4 at 2.77 Å) [NiO₄ square, angles 87 to 93°; 4 more O at 3.26 Å]", "Ti": "6 O at 1.97 Å [TiO₆ octahedron]", "O": "2 Ti at 1.97 Å, 2 Ni at 2.01 and 2.77 Å and 1 Sr at 2.66 Å"}, "shortest_distances_of_other_pairs_Å": {"Sr–Ti": 3.23, "Ni–Ti": 3.23, "Sr–Ni": 3.73, "Ni–Ni": 3.73, "Ti–Ti": 3.73}, "lowest_mixture_of_other_formulas": [{"formula": "NiTiO3", "space_group": "R-3", "share_of_atoms": 0.75, "formation_energy_eV_per_atom": -2.482, "structure_is_from": "the Materials Project"}, {"formula": "SrTiO3", "space_group": "I4/mcm", "share_of_atoms": 0.25, "formation_energy_eV_per_atom": -3.459, "structure_is_from": "the Materials Project"}], "energy_above_that_mixture_meV_per_atom": 70}, "notes_on_the_results": {"notes": ["Another state ties with parallel spins, which are shown by convention.", "Through its 12 O, Sr shares faces with 8 Ti, edges with 6 Ni, and corners with 12 Ni. Through its 8 O, Ni shares edges with 2 Sr, 4 Ni and 8 Ti, and corners with 4 Sr. Through its 6 O, Ti shares faces with 2 Sr, edges with 6 Ni, and corners with 6 Ti (Ti–O–Ti 143°).", "The magnetic order is undecided, since the lowest states are too close to rank with confidence.", "The gap depends on the order: in r²SCAN+U and on the same k-points, another state, with opposed spins and no net moment, has a gap that is 0.14 eV wider.", "Occupations of the d shells' natural orbitals, out of 1 for each spin, with U = 2.4 eV on Ni and 1.4 eV on Ti: Ni, majority 1.00 × 3, 0.99 × 2 and minority 1.00, 0.99 × 2, 0.19, 0.07; Ti, majority 0.29 × 2, 0.18, 0.17 × 2 and minority 0.29 × 2, 0.19, 0.15 × 2.", "The electrons with a U may settle in several states, and this is the lowest that a search found in this cell.", "The band gap is direct, at H. Both edges of the gap belong to the majority spin."]}, "run_times": {"relaxation_and_ground_state": ["The learned potential PET-OMat, first guess at the structure, which DFT may not use (20 atoms): 10 s on 4 vCPUs (AMD EPYC).", "r²SCAN+U single point, 14 runs: from 7 s (20 atoms, 4×4×4 k-mesh, light settings) to 28 s (20 atoms, 4×4×4 k-mesh, spin-polarised) on 4 vCPUs (AMD EPYC), summing to 3.6 min.", "r²SCAN+U single point, 4 runs (spin-polarised): from 13 s (40 atoms, 3×3×3 k-mesh, light settings) to 42 s (40 atoms, 108 k-points) on 16 vCPUs (AMD EPYC), summing to 97 s.", "r²SCAN+U search for the lowest filling of the orbitals, 2 runs (20 atoms, 3×3×3 k-mesh, spin-polarised, light settings): 10 to 52 s each on 4 vCPUs (AMD EPYC).", "r²SCAN+U relaxation (20 atoms, 4×4×4 k-mesh, spin-polarised, 5 steps): 10 s on 16 vCPUs (AMD EPYC).", "r²SCAN+U single point with band energies, 2 runs (20 atoms, 6×6×6 k-mesh, spin-polarised): 9 s (bands at 4 k-points) and 16 s (bands at 24 k-points) on 16 vCPUs (AMD EPYC).", "Together these used 54 vCPU-minutes."]}}